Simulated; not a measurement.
{"formula": "Zr3FeSi3", "space_group": "C2/m", "property": "relaxed structure and formation energy", "method": {"name": "r²SCAN", "program": "dft", "known_error": "On magnetic metals in our tests, it missed measured formation enthalpies by 0.08 eV per atom and volumes by 2% on average. Its competing phases and elements may have used any of our builds. Put on one zero, their energies agreed within 0.13 meV per atom in nine of ten, but about one magnetic run in fifty ended in another state."}, "notes": ["A learned potential took the relaxation's first steps, and DFT finished it. No distortion of lower symmetry was looked for, except any that an order of spins or orbitals brings, so the crystal may be unstable against one.", "The hull is built from a list of measured and predicted phases of these elements, in the same method. Most of those were relaxed by a learned potential and then loosely by DFT, which in a few left the potential's cell as it was.", "In our tests the cohesive energies of 22 transition metals missed by 0.4 eV per atom on average, and a compound carries its elements' errors in proportion.", "The states at the Fermi level are averaged over about 0.1 eV.", "A label such as Zr1 counts that element's sites, in the structure's order.", "The formation energy is relative to ω-Zr (lower in r²SCAN than its usual form), ferromagnetic bcc Fe and diamond Si.", "Our list of phases has no other structure of this formula, so none was compared.", "r²SCAN puts the magnetic metals Cr, Fe and Co too low in energy beside many of their compounds, so one that has been made can seem unstable, most of all where that element is among its competing phases. In our tests, the formation energies of CoSb, Co₂P, Zr₂Co, HfCo₂, FeGe, FeSi and Cr₃Si lay about 0.1 to 0.2 eV per atom above measured ones, but those of Pt's alloys with Cr or Fe (CrPt₃, FePt, FePt₃ and Fe₃Pt) lay about as far below.", "r²SCAN can give a metal moments that are too large, or that the real one lacks, and can choose the wrong order."], "caution": "Some of these results are doubtful; see the notes after them.", "values": {"formation_energy_eV_per_atom": -0.853, "energy_above_hull_meV_per_atom": 9, "cohesive_energy_eV_per_atom": 5.96, "band_gap_eV": 0.0, "states_at_fermi_level_per_eV_per_atom": 0.42, "unenhanced_sommerfeld_coefficient_mJ_per_K2_per_mol_of_atoms": 0.98, "density_g_per_cm3": 5.88, "volume_Å3_per_atom": 16.69, "magnetic_order": "antiferromagnetic", "kind_of_order_is_decided_in_this_method": true, "net_moment_μB_per_formula_unit": 0.0, "dimensions_of_bonding": 3, "is_polar": false, "nearest_neighbours_Å": {"Fe–Si": 2.28, "Si–Si": 2.42, "Zr–Si": 2.72}, "neighbours": {"Zr1": "7 Si at 2.72 to 3.20 Å, 4 Fe (2 at 2.78, 1 at 2.96 and 1 at 3.04 Å) and 5 Zr at 3.36 to 3.63 Å", "Zr2": "7 Si at 2.76 to 2.94 Å and 8 Zr at 3.36 to 3.72 Å", "Zr3": "6 Si at 2.74 to 2.88 Å, 2 Fe at 3.08 Å and 7 Zr at 3.36 to 3.72 Å", "Fe": "4 Si (2 at 2.28, 1 at 2.36 and 1 at 2.41 Å), 6 Zr at 2.78 to 3.08 Å and 2 Fe at 2.99 Å", "Si1": "3 Fe (2 at 2.28 and 1 at 2.36 Å), 1 Si at 2.52 Å and 5 Zr (1 at 2.75, 2 at 2.84 and 2 at 2.86 Å)", "Si2": "2 Si at 2.42 and 2.45 Å (102° apart) and 7 Zr at 2.74 to 2.94 Å", "Si3": "1 Fe at 2.41 Å, 1 Si at 2.45 Å and 7 Zr at 2.72 to 2.88 Å"}, "lowest_mixture_of_other_formulas": [{"formula": "ZrSi", "space_group": "Cmcm", "share_of_atoms": 0.571, "formation_energy_eV_per_atom": -0.98, "structure_is_from": "the Materials Project"}, {"formula": "ZrFeSi", "space_group": "Pnma", "share_of_atoms": 0.429, "formation_energy_eV_per_atom": -0.705, "structure_is_from": "the Materials Project"}], "energy_above_that_mixture_meV_per_atom": 9}, "structure": {"cell": {"a": 9.967, "b": 3.855, "c": 12.983, "beta": 110.49}, "sites": [["Zr", "4i", 0.0244, 0, 0.3782], ["Zr", "4i", 0.1063, 0, 0.9204], ["Zr", "4i", 0.2461, 0, 0.2261], ["Fe", "4i", 0.2646, 0, 0.5915], ["Si", "4i", 0.3661, 0, 0.4521], ["Si", "4i", 0.3858, 0, 0.9251], ["Si", "4i", 0.4613, 0, 0.7649]], "relaxed_in": "r²SCAN", "before_relaxation": {"source": "a calculated one from the Alexandria database", "space_group": "C2/m", "cell": {"a": 9.956, "b": 3.874, "c": 12.914, "beta": 110.55}, "sites": [["Zr", "4i", 0.0241, 0, 0.3804], ["Zr", "4i", 0.1047, 0, 0.9189], ["Zr", "4i", 0.2454, 0, 0.2266], ["Fe", "4i", 0.261, 0, 0.5867], ["Si", "4i", 0.363, 0, 0.4507], ["Si", "4i", 0.385, 0, 0.9253], ["Si", "4i", 0.4575, 0, 0.7607]]}}, "notes_on_the_results": {"notes": ["The relaxed crystal is itself among the listed phases, one from Alexandria.", "In its magnetic order, a distortion shifts atoms by up to 0.03 Å, which is averaged out in the structure that is given."]}, "run_times": {"relaxation_and_ground_state": ["The learned potential PET-OMat, first guess at the structure, which DFT may not use (14 atoms): 8 s on 4 vCPUs (AMD EPYC).", "r²SCAN single point (14 atoms, 36 k-points, spin-polarised): 24 s on 4 vCPUs (AMD EPYC).", "r²SCAN single point, 47 runs: from 8 s (14 atoms, 225 k-points, light settings) to 2.2 min (28 atoms, 240 k-points, spin-polarised) on 16 vCPUs (AMD EPYC), summing to 32 min.", "r²SCAN relaxation, 8 runs (spin-polarised): from 25 s (14 atoms, 144 k-points, 7 steps) to 2.3 min (56 atoms, 40 k-points, 7 steps) on 16 vCPUs (AMD EPYC), summing to 10 min.", "r²SCAN single point with band energies (28 atoms, 240 k-points, bands at 274 k-points, spin-polarised): 4.3 min on 16 vCPUs (AMD EPYC).", "Together these used 13 vCPU-hours."]}}